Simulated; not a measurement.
{"formula": "FeF2", "space_group": "P4_2/mnm", "property": "relaxed structure and ground state", "method": {"name": "OFR2", "program": "VASP 6.6.1", "in_general": "The crystal is relaxed with density functional theory in VASP, a plane-wave PAW code, using OFR2, a meta-GGA functional that takes the density's Laplacian in place of the orbitals' kinetic energy, with spin. DFT starts from a learned potential's guess (PET-MAD or PET-OMat) where that lies near the starting structure, and from the starting structure too where the guess goes far. A few collinear magnetic orders are tried wherever a moment survives, and the relaxation keeps the starting symmetry unless such an order lowers it. All this is at 0 K, for perfectly ordered crystals, without zero-point energy, spin–orbit coupling, a Hubbard U or long-range dispersion forces. VASP gives the energies, forces and stresses, and our own optimiser moves the atoms and the cell, with the stress corrected for the finite cutoff. In our tests 14 of 17 magnets with up to four atoms gave a result, for 4 to 38 core-hours each, and most larger ones hadn't after three hours on 16 CPUs. Its stress missed its energy's slope by enough to move the volumes of elemental H, Mn and Fe by 4 to 5%, and its forces on Zr were noisy by up to 0.08 eV/Å. Two elements that it doesn't take here converged in it to energies that seem too low by over 0.1 eV per atom, and a compound could do the same.", "caveats": ["In our tests this functional took one or more elements, which it isn't run on, to energies that seem too low by over 0.1 eV per atom. A compound could do the same."]}, "structure": {"cell": {"a": 4.62, "c": 3.331}, "sites": [["Fe", "2a", 0, 0, 0], ["F", "4f", 0.3012, 0.3012, 0]], "relaxed_in": "OFR2", "starting_structure": "a measured one from the Crystallography Open Database", "before_relaxation": {"space_group": "P4_2/mnm", "cell": {"a": 4.695, "c": 3.31}, "sites": [["Fe", "2a", 0, 0, 0], ["F", "4f", 0.301, 0.301, 0]]}}, "values": {"volume_Å3_per_atom": 11.85, "density_g_per_cm3": 4.38, "formation_energy_eV_per_atom": -1.971, "band_gap_eV": 1.01, "least_direct_gap_eV": 1.03, "magnetic_order": "antiferromagnetic", "net_spin_moment_μB_per_formula_unit": 0.0, "largest_atomic_spin_moment_μB": 3.31}, "measured": ["Measured at an unlisted temperature: a = 4.695 Å and c = 3.310 Å (Baur and Khan, Acta Crystallographica B, 1971; COD 9007536). The relaxed volume is 2.6% smaller. In the measured cell, the relaxed fractional coordinates put every atom within 0.01 Å of its measured place."], "notes_on_the_results": {"notes": ["Relaxed FeF₂: space group P4_2/mnm, 6 atoms in the primitive cell, 11.85 Å³ per atom, 4.38 g/cm³", "Neighbours: Fe has 6 F (2 at 1.97 and 4 at 2.11 Å) [FeF₆ octahedron, angles 76 to 104°]. F has 3 Fe (1 at 1.97 and 2 at 2.11 Å). The shortest Fe–Fe distance is 3.33 Å.", "Formation energy: −1.971 eV per atom, from ferromagnetic bcc Fe (space group Im-3m) and F₂ molecules.", "Magnetism: antiferromagnetic, with no net moment. Spins are parallel out to 3.33 Å, and opposed in all of the Fe–Fe pairs at 3.67 Å and in none at 4.62 Å. The spins form alternating (100) layers, 2.3 Å apart. The moments within atomic spheres, whose radii are about 0.4 of each atom's shortest bond and so grow with it, are Fe ±3.31 μB.", "This is the lowest state found from eight collinear starts. On the structure relaxed from parallel spins, rougher runs with fewer k-points give the states these energies in meV per Fe, by the share of Fe–Fe pairs that are opposed: this order (none at 3.36 Å, all at 3.67 Å and none at 4.62 Å), −55; none at 3.36 Å, half at 3.67 Å and all at 4.62 Å, −44; none at 3.36 Å, half at 3.67 Å and half at 4.62 Å, −29; all at 3.36 Å, half at 3.67 Å and all at 4.62 Å, −21; parallel, 0. With each relaxed and with the full k-points, this state lies 56 meV per Fe below parallel spins. The list leaves out further states, from −17.6 up.", "Band gap (OFR2): 1.01 eV, indirect, from a point near k = (0.5, 0.5, 0.33) to a point near k = (0.24, 0.24, 0.16). The least direct gap is 1.03 eV, at a point near k = (0.4, 0.4, 0.33). Here k is in the reciprocal axes of the conventional cell."]}, "run_times": {"this_calculation": ["VASP, OFR2 single point, 12 runs: from 50 s (6 atoms, 175 k-points, light settings) to 6.5 min (12 atoms, 64 k-points, spin-polarised, light settings) on 4 vCPUs (AMD EPYC), summing to 37 min.", "VASP, OFR2 single point (6 atoms, 300 k-points, spin-polarised): 83 s on 16 vCPUs (AMD EPYC).", "The learned potential PET-OMat, finite-difference Hessian to precondition DFT's relaxation, 2 runs (6 atoms): 9 to 10 s each on 4 vCPUs (AMD EPYC).", "VASP, OFR2 relaxation, 2 runs (6 atoms, spin-polarised): 2.1 min (72 k-points, 3 steps) and 2.4 min (175 k-points, 4 steps) on 16 vCPUs.", "VASP, OFR2 single point with band energies (6 atoms, 300 k-points, bands at 203 k-points, spin-polarised): 2.7 min on 16 vCPUs (Intel Xeon).", "Together these used 4.8 vCPU-hours."]}}